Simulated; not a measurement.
{"film": "amorphous InGaZnO₄ (cooled at 3 K/ps)", "defect": "one H in an oxygen vacancy", "method": "Plane-wave PAW DFT in VASP 6.6.1, with the potentials In_d, Ga_d_GW, Zn, O and H, at 450 eV, in a periodic amorphous cell of about 72 metal atoms, made self-consistent at the one k-point (¼, ¼, ¼). Each run begins with a rough one in PBEsol, which in a charged cell gives a BRMIX warning, as it starts from neutral atoms. Every run is a single point at a structure that r²SCAN relaxed in our DFT code, in a cell that a learned potential had quenched. A defect's structure is a minimum from a search about one site. It needn't be the lowest there, nor its charge the stable one. The cell has one defect for about 100 O, and a uniform background cancels any charge. Its O are matched to the perfect film's by the least movement, which also names any vacant site, and a distance from the defect is from the nearest of that site and its H. r²SCAN and LAK are meta-GGAs, and HSE06 is a screened hybrid. A shift is a core electron's binding energy, as XPS sees it, less its element's mean in the perfect cell. An initial-state shift has no hole, and is that of the depth of r²SCAN's 1s level, for the metals too. A shift with the hole comes from the cost in total energy of taking an electron from one atom's O 1s, In 3d, Ga 2p or Zn 2p shell and out of the cell, while the valence electrons relax, without spin, and the atoms and the other core electrons are held. That cost less the 1s level's depth is set against its mean over eight O, or two atoms of that metal, drawn at random from the perfect cell, and the difference is added to the initial-state shift. A defect's cell is aligned with the perfect one on the levels of the half of the atoms that lie furthest from the defect. The atoms described are any hydroxyl's O, the nearest metal to any H on metal and, where electrons are trapped, the nearby metal or pair of metals whose spheres gain most s electrons in r²SCAN. Beside an H, those must also match the metals that hold the electrons in our DFT code. If that leaves no O or no metal, the most changed one is added, which is that within 4 Å whose 1s level the defect moves most, up or down. In, Ga and Zn count as bonded to O within 2.65, 2.35 and 2.5 Å, and to H within 2.45, 2.2 and 2.25, and H to O within 1.3.", "film's_making": "The film is modelled by 8 cubic, periodic and stoichiometric cells of 168 atoms, with no surface and no hydrogen of their own. A learned potential cooled each from a melt, at 3 K/ps from 1,900 to 700 K, at no pressure. r²SCAN relaxed the cells to zero pressure, though a cube keeps a shear stress of about 1 GPa, and aged them: it put a vacancy (neutral, and +2) or a proton at each O, or a hydride beside each metal atom, relaxed, undid that and relaxed again, and kept any form that was over 0.04 eV lower with no O–O or metal–metal bond. A wider search can still find lower ones. A sputtered or ALD film isn't made so, and its structure may differ.", "known_errors": "An initial-state shift can have the wrong sign beside a defect: in our first 450 or so defects, r²SCAN's hole added 0.4 to 1.0 eV at a hydroxyl, and took 0.3 to 1.0 eV from a metal with trapped electrons, 0.2 ± 0.1 from a hydride's metal and 0.1 ± 0.2 from an O beside a vacancy. Beside a charged defect that was alone, with no free carriers, the shifts would be roughly 0.2 eV higher for each positive charge and lower for each negative one, which can be 100% of them, and that isn't added. The few drawn atoms leave the zero of the shifts with a hole unsure by about 0.04 eV, or 8% of a shift of 0.5 eV. In five defects' cells, a cutoff of 600 eV or four k-points moved r²SCAN's shifts by at most 0.01 eV, or 2% of their mean size. Between gases, such shifts were within about 5% of those of PySCF with all electrons, though each metal had only two or three gases. No larger cell was tried, and no second code has repeated a film.", "lab_check": "Against hydroxyls' measured O 1s shifts in eight crystalline hydroxides and oxyhydroxides, r²SCAN's were 14% (0.16 eV) off on average, mostly too small, which passes our bar of 25%. LAK's and HSE06's were 12% off. In amorphous InGaZnO₄, ZnGa₂O₄ and ZnAl₂O₄, seven separations of O 1s from a metal's line, less the same in that metal's own oxide, were 92% (0.23 eV) off in r²SCAN, which misses that bar, though the sources themselves scatter by 0.1 to 0.3 eV. The shifts of metal–metal bonds in GaSe and InSe had the right sign and were 33% too small, but are too few for a test. No shift at a vacancy or a hydride was checked.", "series": "XPS shifts: single H atoms in oxygen vacancies in amorphous InGaZnO₄ (cooled at 3 K/ps)", "cell": {"name": "cell 8, site 93", "atoms_with_no_defect": "In24 Ga24 Zn24 O96", "side_Å": 12.8, "film's_density_g/cm³": 5.88}, "charge": "−1", "hydrogen_is": "H on metal", "metals_about_the_vacant_site_in_the_perfect_film": "In2GaZn", "atoms_within_4_Å_of_the_defect_or_described_below,_by_their_numbers_in_this_cell,_xyz_in_Å": "the vacant site: 0.02 -0.49 1.29; H 167: 0.00 0.00 0.00; Zn 61: -0.06 1.17 1.33; Ga 41: 0.92 -1.11 2.59; In 5: 0.22 -1.82 -0.60; In 15: -1.67 -1.08 2.13; Zn 51: 1.62 0.91 -1.10; O 161: 1.39 -2.41 1.37; O 122: -1.67 -2.13 0.32; O 107: 0.07 1.59 -2.00; O 123: 2.22 -0.88 -0.90; O 153: 1.60 2.14 0.46; O 82: -1.50 2.26 0.67; O 144: 2.53 -0.07 2.53; Ga 45: -1.42 2.21 -1.23; O 163: 0.83 2.02 2.92; O 130: -0.07 -1.48 -2.76; O 106: -1.69 0.46 3.88; O 139: 0.84 -1.72 4.34; Ga 40: 2.67 1.77 2.02; O 115: -2.98 1.25 -1.49; Zn 70: 0.34 0.40 -3.52; O 114: -3.49 0.00 1.84; O 87: -2.10 -2.42 3.70; Zn 49: -3.46 1.39 0.40; Zn 67: -0.74 2.11 4.18", "about_this_form": ["In r²SCAN this form's highest filled level lies over the conduction edge or within 0.3 eV of it, so in a larger cell the band may take its electrons.", "Its H is bonded as at charge +1, and metals nearby trap the two further electrons. Except in Ga-rich films with no In, such forms nearly always lie over their site's form at +1 in HSE06, even with the Fermi level at the conduction edge."], "atoms": [{"line": "O 1s of atom 107", "is": "the most changed O within 4 Å", "neighbours_(and_how_many_O_each_metal_has)": "Ga at 1.78 Å (4 O), Zn at 1.92 Å (4 O), Zn at 1.95 Å (5 O)", "from_the_defect_Å": 2.55, "in_the_perfect_film": "Ga at 1.83 Å (4 O), Zn at 1.98 Å (4 O), Zn at 2.04 Å (5 O), In at 2.63 Å (6 O)", "moved_from_there_Å": 0.81, "initial-state_shift_in_r²SCAN_eV": -0.74, "of_which_the_change_from_the_perfect_film_eV": -0.72, "shift_with_the_hole_eV": {"r²SCAN": -0.53, "LAK": -0.56, "HSE06": -0.59}}, {"line": "Zn 2p of atom 61", "is": "the nearest metal to an H on metal", "neighbours": "O at 1.93, 2.01 and 2.11 Å; H at 1.78 Å; nearest metal Ga at 2.79 Å", "from_the_defect_Å": 1.66, "in_the_perfect_film": "O at 1.88, 1.94, 1.96 and 2.01 Å; nearest metal Zn at 2.89 Å", "moved_from_there_Å": 0.3, "initial-state_shift_in_r²SCAN_eV": 0.89, "of_which_the_change_from_the_perfect_film_eV": 0.78, "shift_with_the_hole_eV": {"r²SCAN": 0.1, "LAK": 0.02, "HSE06": 0.08}}, {"line": "In 3d of atom 15", "is": "a metal with a share of the trapped electrons", "neighbours": "O at 2.09, 2.11, 2.14 and 2.33 Å; nearest metal Ga at 2.63 Å", "from_the_defect_Å": 1.98, "in_the_perfect_film": "O at 2.07, 2.09, 2.09, 2.16 and 2.26 Å; nearest metal Zn at 3.21 Å", "moved_from_there_Å": 0.28, "s_electrons_gained_in_r²SCAN": 0.09, "initial-state_shift_in_r²SCAN_eV": -0.03, "of_which_the_change_from_the_perfect_film_eV": -0.08, "shift_with_the_hole_eV": {"r²SCAN": -0.5, "LAK": -0.53, "HSE06": -0.54}}, {"line": "Ga 2p of atom 41", "is": "a metal with a share of the trapped electrons", "neighbours": "O at 1.84, 1.86 and 1.92 Å; nearest metal In at 2.63 Å", "from_the_defect_Å": 1.71, "in_the_perfect_film": "O at 1.78, 1.82, 1.85 and 1.89 Å; nearest metal Zn at 3.01 Å", "moved_from_there_Å": 0.42, "s_electrons_gained_in_r²SCAN": 0.08, "initial-state_shift_in_r²SCAN_eV": 0.07, "of_which_the_change_from_the_perfect_film_eV": 0.27, "shift_with_the_hole_eV": {"r²SCAN": -0.51, "LAK": -0.56, "HSE06": -0.51}}], "other_atoms_within_4_Å": {"columns": "the atom (and its neighbours), its distance from the defect in Å, its initial-state shift in r²SCAN, and the change in that from the perfect film, in eV", "rows": ["In 5 (5 O and 1 H, was 6 O) 1.93 -0.37 -0.53", "Zn 51 (4 O and 1 H, was 4 O) 2.16 -0.32 -0.13", "O 161 (InGa2) 2.37 -0.27 -0.10", "O 122 (In2Zn) 2.55 -0.52 -0.28", "O 123 (InGaZn) 2.56 -0.49 -0.27", "O 153 (Ga2Zn2) 2.72 0.35 -0.07", "O 82 (GaZn3) 2.80 0.15 -0.03", "O 144 (InGa2Zn) 2.84 0.75 0.11", "Ga 45 (4 O) 2.90 -0.29 -0.29", "O 163 (InGaZn2) 3.10 -0.19 -0.06", "O 130 (In2Zn2) 3.13 -0.72 -0.14", "O 106 (In2Zn2) 3.25 0.10 -0.23", "O 139 (In2Ga, was InGa) 3.40 -0.23 0.42", "Ga 40 (5 O) 3.55 0.51 0.20", "O 115 (GaZn2, was InGaZn2) 3.56 -0.17 -0.16", "Zn 70 (5 O) 3.56 -0.27 -0.25", "O 114 (InGaZn2, was InGaZn) 3.58 0.49 0.38", "O 87 (InGaZn, was In2GaZn) 3.75 -0.10 -0.30", "Zn 49 (5 O) 3.75 -0.22 0.05", "Zn 67 (4 O) 3.96 0.40 -0.08"]}, "initial-state_shifts_in_r²SCAN_of_the_cell's_95_O": {"mean_change_from_the_perfect_film_of_the_14_within_4_Å_eV": -0.1, "greatest_eV": {"here": 0.75, "at_the_same_sites_in_the_perfect_film": 0.76}, "number_over_+0.8_eV": {"here": 0, "at_the_same_sites_in_the_perfect_film": 0}}, "rough_addition_to_the_shifts_beside_the_defect_if_it_were_alone,_with_no_background_or_free_carriers,_as_a_point_charge_in_the_film's_calculated_static_permittivity_eV": -0.2, "mean_seconds_for_one_hole_on_16_vCPUs,_with_the_last_two_starting_from_r²SCAN's_orbitals": {"the start in PBEsol": 286, "r²SCAN": 536, "LAK": 528, "HSE06": 3094}, "run_times": ["r²SCAN ground state, with core levels and field gradients, in VASP, 2 runs (168 atoms): 674 to 799 s each on 16 vCPUs (AMD EPYC, Intel Xeon).", "single points with a core hole in r²SCAN, then LAK, then HSE06, in VASP, 4 runs (168 atoms): 3,340 to 5,509 s each on 16 vCPUs (AMD EPYC, Intel Xeon).", "LAK ground state, with core levels and field gradients, in VASP (168 atoms): 695 s on 16 vCPUs (Intel Xeon).", "HSE06 ground state, with core levels and field gradients, in VASP (168 atoms): 4,258 s on 16 vCPUs (AMD EPYC)."]}